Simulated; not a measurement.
{"formula": "MnB", "space_group": "Pnma", "property": "relaxed structure and ground state", "method": {"name": "PBEsol", "program": "dft", "in_general": "The crystal is relaxed with density functional theory in a plane-wave PAW code, using PBEsol, a GGA functional, with spin. DFT starts from a learned potential's guess (PET-MAD or PET-OMat) where that lies near the starting structure, and from the starting structure too where the guess goes far. A few collinear magnetic orders are tried wherever a moment survives, and the relaxation keeps the starting symmetry unless such an order lowers it. All this is at 0 K, for perfectly ordered crystals, without zero-point energy, spin–orbit coupling, a Hubbard U or long-range dispersion forces."}, "structure": {"cell": {"a": 5.36, "b": 2.961, "c": 4.067}, "sites": [["Mn", "4c", 0.1758, 0.25, 0.1234], ["B", "4c", 0.0342, 0.25, 0.6169]], "relaxed_in": "PBEsol", "starting_structure": "a measured one from the Crystallography Open Database", "before_relaxation": {"space_group": "Pnma", "cell": {"a": 5.563, "b": 2.977, "c": 4.147}, "sites": [["Mn", "4c", 0.1759, 0.25, 0.1208], ["B", "4c", 0.0341, 0.25, 0.6128]]}}, "values": {"volume_Å3_per_atom": 8.07, "density_g_per_cm3": 6.77, "formation_energy_eV_per_atom": -0.512, "band_gap_eV": 0.0, "magnetic_order": "ferromagnetic", "net_spin_moment_μB_per_formula_unit": 1.74, "largest_atomic_spin_moment_μB": 1.69}, "measured": ["Measured at 300 K: a = 5.563 Å, b = 2.977 Å and c = 4.147 Å (Bocarsly et al., Chemistry of Materials, 2019; COD 4003013). The relaxed volume is 6.0% smaller. In the measured cell, the relaxed fractional coordinates put every atom within 0.02 Å of its measured place."], "notes_on_the_results": {"notes": ["Relaxed MnB: space group Pnma, 8 atoms in the primitive cell, 8.07 Å³ per atom, 6.77 g/cm³", "Neighbours: Mn has 7 B at 2.14 to 2.20 Å and 10 Mn at 2.60 to 2.96 Å. B has 2 B at 1.80 Å (111° apart) and 7 Mn at 2.14 to 2.20 Å.", "Formation energy: −0.512 eV per atom, from α-Mn (space group I-43m, taken as ferrimagnetic, unlike the real metal) and α-rhombohedral B (space group R-3m).", "Magnetism: ferromagnetic, with a net moment of 1.74 μB per formula unit (μ₀M = 1.258 T). The moments within atomic spheres, whose radii are about 0.4 of each atom's shortest bond and so grow with it, are Mn 1.69, B −0.05 μB.", "This is the lowest state found from 19 collinear starts. On the structure relaxed from parallel spins, rougher runs with fewer k-points give the states these energies in meV per Mn, by the share of Mn–Mn pairs that are opposed: parallel, 0; none at 2.60 Å, half at 2.64 Å and half at 2.87 Å, +54; 1/4 at 2.60 Å, half at 2.64 Å and 1/4 at 2.87 Å, +69; half at 2.60 Å, half at 2.64 Å and none at 2.87 Å (1.3 μB on Mn), +94; all at 2.60 Å, none at 2.64 Å and all at 2.87 Å (1.1 μB on Mn), +128. With each relaxed and with the full k-points, the best other state lies 47 meV per Mn higher. The list leaves out further states, from +116 up.", "Band gap (PBEsol): none, so it is a metal. The density of states at the Fermi level, averaged over about 0.1 eV, is 0.60 per eV per atom. Its spin polarisation is 34%, in favour of the majority spin."]}, "run_times": {"this_calculation": ["PBEsol single point, 19 runs: from 5 s (8 atoms, 120 k-points, spin-polarised) to 16 s (8 atoms, 1,344 k-points, spin-polarised) on 4 vCPUs (AMD EPYC), summing to 2.8 min.", "PBEsol single point, 9 runs (spin-polarised): from 4 s (16 atoms, 240 k-points, light settings) to 17 s (32 atoms, 360 k-points) on 16 vCPUs (AMD EPYC), summing to 71 s.", "PBEsol relaxation, 4 runs (spin-polarised): from 4 s (8 atoms, 540 k-points, 7 steps) to 15 s (32 atoms, 160 k-points, 6 steps) on 16 vCPUs, summing to 43 s.", "PBEsol single point with band energies (8 atoms, 1,344 k-points, bands at 524 k-points, spin-polarised): 7 s on 16 vCPUs (AMD EPYC).", "Together these used 43 vCPU-minutes."]}}